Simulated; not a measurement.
{"formula": "Pd5Cu2Au", "space_group": "I4/mmm", "property": "Mössbauer parameters", "of": {"nucleus": "197Au"}, "method": {"name": "r²SCAN", "program": "dft", "known_error": "Those of linear gold(I) were 11 to 38% too small, and those of square-planar gold(III) up to 1.9 mm/s off, most of all where the measured one is near zero."}, "notes": ["Spin–orbit coupling is left out, which can move the gradients at and beside Au. In our tests it moved some heavy elements' by next to nothing, and Bi's in Bi₂Se₃ by over half."], "values": {"sites": {"Au": {"isomer_shift_mm_per_s": null, "quadrupole_splitting_mm_per_s": -0.48, "Vzz_1e21_V_per_m2": -4.57, "asymmetry": 0, "Vzz_axis": "along c"}}}, "structure": {"cell": {"a": 5.441, "c": 7.813}, "sites": [["Pd", "2a", 0, 0, 0], ["Pd", "8f", 0.25, 0.25, 0.25], ["Cu", "4c", 0, 0.5, 0], ["Au", "2b", 0, 0, 0.5]], "relaxed_in": "r²SCAN", "starting_structure": "a calculated one from the Alexandria database"}, "ground_state": {"method": "r²SCAN", "program": "dft", "energy_above_hull_meV_per_atom": 19, "magnetic_order": "none"}, "notes_on_the_results": {"notes": ["The parameters are for atoms at rest. Velocities are for the γ ray of 77.3 keV. The splitting has the sign of eQVzz, for the ground level's tabulated quadrupole moment Q of +547 mb (Stone, IAEA, INDC(NDS)-0833, 2021).", "At Au the isomer shift comes out as +1.61 mm/s.", "By Löwdin's projections in the DFT code, Au's d orbitals hold 9.71 electrons, and dxy + dx²−y² − (dxz + dyz)/2 − dz² is +0.02, with z along the axis of Vzz. These counts move charge from anions to cations, so they compare only between sites with like neighbours, and to about 0.03 electron. A positive imbalance makes Vzz more positive, but uneven p orbitals, which aren't counted, often outweigh it.", "The isomer shift is against a source in Pt, from the density at the nucleus by a straight line that is fitted to the measured shifts of 12 sites. It misses those by nearly a fifth of their range, so the shift isn't given as a value."]}, "run_times": {"this_property": ["r²SCAN single point with electric field gradients (8 atoms, 15×15×15 k-mesh): 58 s on 4 vCPUs (Intel Xeon).", "r²SCAN single point with electric field gradients on a coarser k-mesh as a check (8 atoms, 12×12×12 k-mesh): 35 s on 4 vCPUs (Intel Xeon).", "r²SCAN single point (8 atoms, 9×9×9 k-mesh): 23 s on 4 vCPUs (AMD EPYC).", "Together these used 7.7 vCPU-minutes."]}}